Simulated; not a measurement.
{"formula": "Hf2Zn2In", "space_group": "P4/mbm", "property": "Bader charges", "method": {"name": "r²SCAN, with Bader's analysis of the density", "program": "our DFT code", "known_error": "In our tests on over 100 crystals, our DFT code's and VASP's mean charges of an element differed by 0.01 e in the median, and by about 0.3 e at most, in perchlorates, where our DFT code's match a calculation with all the electrons."}, "notes": ["A Bader charge is not an oxidation state: in a salt it's usually smaller, and in an alloy it also counts how the atoms share the space.", "Our own script averages the atoms' charges, and gives any maximum of the density on a bond between two like atoms of a non-metal or metalloid to those atoms.", "Electrons between the atoms, as in an electride, count as an atom's unless the density has a maximum there.", "The values leave out spin–orbit coupling."], "values": {"mean_charges_e": {"Hf": 1.33, "Zn": -1.04, "In": -0.58}, "mean_basin_volumes_Å3": {"Hf": 16.6, "Zn": 18.0, "In": 23.3}}, "structure": {"cell": {"a": 6.708, "c": 4.114}, "sites": [["Hf", "4g", 0.1663, 0.6663, 0], ["Zn", "4h", 0.3726, 0.8726, 0.5], ["In", "2b", 0, 0, 0.5]], "relaxed_in": "r²SCAN", "starting_structure": "a calculated one from the Alexandria database"}, "ground_state": {"method": "r²SCAN", "program": "our DFT code", "energy_above_hull_meV_per_atom": 16, "magnetic_order": "none"}, "notes_on_the_results": {"notes": ["The remaining notes are on the crystal's structure and ground state.", "The crystal lies 16 meV per atom above another structure of this formula, one from OQMD in space group Cmmm."]}, "run_times": {"this_property": ["Our DFT code, r²SCAN single point with Bader charges (10 atoms, 504 k-points): 27 s on 4 vCPUs (AMD EPYC)."]}}